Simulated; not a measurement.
{"title": "On amorphous AlF₃, one Al atom takes 2 HCOO in exchange for the surface's halide", "sort": "ligand exchange", "process": "A model of a step in thermal atomic layer etching. Materials and reagents are varied systematically, so this pair needn't be a known or workable etch.", "surface": "amorphous AlF₃. The reacting atom is one of the top Al atoms, chosen for its low coordination. It starts with 5 F as neighbours, of which 1 F is terminal.", "notation": "Each energy is that of its equation's right side less the left, so it's negative where energy is released. What isn't in square brackets is a gas.", "series": [{"series": "On fluorides and fluorinated surfaces, a metal atom takes 2 HCOO in exchange for the surface's halide", "what_changes": "the surface", "here": "amorphous AlF₃"}, {"series": "On surfaces of AlF₃, a metal atom takes 2 HCOO in exchange for the surface's halide", "what_changes": "the face or the site", "here": "amorphous AlF₃"}, {"series": "On amorphous AlF₃, one Al atom takes 2 of an anionic ligand in exchange for the surface's halide", "what_changes": "the ligand", "here": "HCOO"}, {"series": "On amorphous AlF₃, one Al atom takes one HCOO after another", "what_changes": "their number", "here": 2}], "method": {"slab": "The slab is the lowest of 16 melts that were quenched within about 25 ps by the learned potential PET-MAD with D3(BJ). Both its sides were relaxed in r²SCAN+rVV10 before its lowest atoms were held. For this record DFT relaxed all but the 46 held atoms of the slab's 104 (Al₂₆F₇₈), in a periodic cell of 11.80 by 11.80 Å at 90° (1.39 nm²) that is 30 Å high.", "dft": "Plane-wave PAW DFT in our DFT code, with a cutoff of 570 eV (around which the plane waves fade out), the Γ point alone, Gaussian smearing of 0.02 eV and a dipole correction. Each gas is one molecule in a box, at the same cutoff. Structures were converged on r²SCAN+rVV10's own forces, to 0.03 eV/Å unless a doubt says otherwise, by our optimiser, in which a learned potential only chooses the next point. Each energy is then a single point with a search for lower electronic states, magnetic ones included. The values in HSE06-D3(BJ), rev-vdW-DF2, RPBE and ωB97M-V are such single points on r²SCAN+rVV10's structures, and not those methods' own minima or saddles. RPBE has no dispersion term, so can put a state that dispersion binds, as it does a large adsorbed molecule, far too high.", "search": "Each changed surface was searched with the potential PET-MAD-S 1.6, learned from r²SCAN without spin, with D3(BJ) added, in 144 to 576 relaxations from random starts, short hot dynamics, ligands placed anew and hops of anions. Only forms in which every ligand is whole and bonded to the reacting atom, and no other metal atom has moved by over 1.6 Å, were counted. Those counts include a deeper search, from new starts and with more moves of anions, for the surface with 2 HCOO on its Al atom and 2 F fewer and the surface without its Al atom and 3 F. The vacancy was also searched without the limit on moves, which gained 0.1 eV at most. More starts were then made from these states' forms and their relatives' (with other ligands, or more or fewer, on this slab or a like one), and most were first relaxed and ranked with a second learned potential. Such a start led DFT to the given form of [the surface with 2 HCOO on its Al atom and 2 F fewer]. This record's counts and times leave out that ranking, and the starts that weren't kept. Molecules' shapes and spins were searched with the learned potential OrbMol-v2. DFT relaxed the lowest one or few of each, and its own lowest is given. A lower form may exist."}, "known_errors": ["This sort missed our check against the temperatures at which chlorosilanes and TiCl₄ begin to etch fluoride powders, which tests only an order. Over 17 cases, the energy of an atom's whole removal from one flat face in r²SCAN+rVV10 put 28 of 38 like pairs (74%) in the measured order, where the mark was 75% and chance gives 50%. Those cases rest on seven slabs, and no other ligand or sort of surface was tested.", "A search with twice the effort and another seed led DFT to a form of one of the changed surfaces over 0.1 eV lower in 11 of 46 repeated cases (by up to 1.33 eV). Those repeats were made without any deeper search. On halides, slabs with 1.5 to 2.1 times the atoms changed 12 cases' energies by 0.076 eV on average (2.1% of their mean size), and by at most 0.22. VASP, on the same structures and where it found the same total moments, changed 26 cases' energies by 0.035 eV on average (1.3% of their mean size), and by at most 0.18. A finer k-mesh changed 24 cases' energies by 0.007 eV on average (0.2% of their mean size), and by at most 0.08.", "With two or more ligands on the atom, one search alone can miss a far lower form. ", "Molecules and crystals passed our check of the changes between like cases, against measured or tabulated enthalpies, which include the vibrations that these energies lack. r²SCAN+rVV10's mean errors, with their shares of the enthalpies' mean size, were 0.17 eV (5%) for 19 sublimations of halides, 0.10 eV (9%) for 13 gaseous dimers and adducts, 0.31 eV (33%) for 9 gas reactions that each exchange two to four F for Cl (half of it from InF₃ alone) and 0.33 eV (35%) for 4 reactions that form gaseous acetylacetonates. In the first two groups its values mostly lie above the enthalpies. On r²SCAN+rVV10's structures the four shares were 4, 8, 50 and 52% in HSE06-D3(BJ); 11, 10, 39 and 46% in rev-vdW-DF2; 43, 42, 41 and 53% in RPBE; 4, 5, 35 and 24% in ωB97M-V.", "Energies are electronic ones, extrapolated to no smearing, with no zero-point, thermal or entropy terms and no spin–orbit coupling. They hold for this slab and coverage, and the slab's size wasn't varied for this case.", "These are differences between minima. No barrier was calculated, nor any decomposition of the ligands, and each gas is the one written molecule, though some would condense or form larger ones."], "doubts": ["An amorphous surface has many unlike sites, and this is one site of one small model."], "values": [{"quantity": "energy to take up the last ligand from its acid", "definition": "[the surface with 1 HCOO on its Al atom and 1 F fewer] + HCOOH → [the surface with 2 HCOO on its Al atom and 2 F fewer] + HF", "eV": {"r²SCAN+rVV10": -0.62, "HSE06-D3(BJ)": -0.53, "rev-vdW-DF2": -0.45, "RPBE": 0.1, "ωB97M-V": -0.63}, "agreement": "The 4 methods with dispersion agree on the sign, and span 0.18 eV, or 29% of r²SCAN+rVV10's value. RPBE, without dispersion, has the opposite sign to r²SCAN+rVV10."}, {"quantity": "energy for the atom to leave with its ligands", "definition": "[the surface with 2 HCOO on its Al atom and 2 F fewer] → [the surface without its Al atom and 3 F] + AlF(HCOO)₂", "eV": {"r²SCAN+rVV10": 5.17, "HSE06-D3(BJ)": 4.71, "rev-vdW-DF2": 4.43, "RPBE": 2.57, "ωB97M-V": 5.04}, "agreement": "The 4 methods with dispersion agree on the sign, and span 0.74 eV, or 14% of r²SCAN+rVV10's value. RPBE, without dispersion, has the same sign as r²SCAN+rVV10."}, {"quantity": "energy for the atom to leave as its plain halide", "definition": "[the starting surface] → [the surface without its Al atom and 3 F] + AlF₃", "eV": {"r²SCAN+rVV10": 4.39, "HSE06-D3(BJ)": 3.93, "rev-vdW-DF2": 3.69, "RPBE": 2.43, "ωB97M-V": 4.2}, "agreement": "The 4 methods with dispersion agree on the sign, and span 0.70 eV, or 16% of r²SCAN+rVV10's value. RPBE, without dispersion, has the same sign as r²SCAN+rVV10."}, {"quantity": "energy of the whole removal from this site", "definition": "[the starting surface] + 2 HCOOH → [the surface without its Al atom and 3 F] + AlF(HCOO)₂ + 2 HF", "eV": {"r²SCAN+rVV10": 4.15, "HSE06-D3(BJ)": 3.71, "rev-vdW-DF2": 3.61, "RPBE": 2.54, "ωB97M-V": 3.98}, "agreement": "The 4 methods with dispersion agree on the sign, and span 0.54 eV, or 13% of r²SCAN+rVV10's value. RPBE, without dispersion, has the same sign as r²SCAN+rVV10."}], "notes": ["With 2 HCOO, 1 of the surface's own F has gone to a new site, and that state's energy includes this, on which the methods can differ much."], "states": {"about": "All of these are r²SCAN+rVV10's, unless a key names another method. An atom's number is its place in the cell, and a bonded neighbour is any atom within about 1.3 times the sum of the covalent radii. A slab's gap and edges are those of the whole thin slab at its k-points, surface states and underside included, so they aren't the material's own. Where a molecule has no bound empty level, its LUMO is a state of its box. The dipole is the whole cell's, and is positive where its positive end is on top. Numbers differ from state to state. Positions are those of the reacting atom, its ligands and their bonded neighbours, or of the atoms around a vacancy, with the vacuum along +z.", "each": [{"state": "the starting surface", "formula": "Al₂₆F₇₈", "bonded_neighbours_Å": {"Al17": "F99 1.64, F79 1.80, F37 1.80, F102 1.83, F95 1.86"}, "bonds_that_tie_it_to_the_surface_Å": {"Al17": [1.8, 1.8, 1.83, 1.86]}, "bader_charges_e": {"Al17": 2.64}, "gap_eV": {"r²SCAN+rVV10": 6.56, "HSE06-D3(BJ)": 7.94}, "band_edges_from_the_vacuum_eV": {"r²SCAN+rVV10": {"highest_filled": -9.36, "lowest_empty": -2.8}, "HSE06-D3(BJ)": {"highest_filled": -10.57, "lowest_empty": -2.63}}, "dipole_e_Å": 0.62, "positions_Å": "Al17 8.90 16.93 15.01; F37 7.12 16.92 14.73; F79 10.69 17.07 14.83; F95 8.91 18.77 14.82; F99 8.87 16.38 16.55; F102 8.98 15.66 13.69"}, {"state": "the surface with 1 HCOO on its Al atom and 1 F fewer", "formula": "Al₂₆CHO₂F₇₇", "other_starts_relaxed_by_dft_lie_higher_by_eV": [0.45, 0.48], "bonded_neighbours_Å": {"Al17": "F98 1.64, F101 1.81, F37 1.82, F79 1.84, O106 1.83"}, "bonds_that_tie_it_to_the_surface_Å": {"Al17": [1.81, 1.82, 1.84]}, "ligands'_bonds_to_metal_atoms_Å": ["HCOO: O104–Al14 1.83, O106–Al17 1.83"], "rise_from_its_starting_place_Å": 0.11, "bader_charges_e": {"Al17": 2.64, "O104": -1.36, "O106": -1.36, "sum over the ligands": -0.85}, "gap_eV": {"r²SCAN+rVV10": 6.15, "HSE06-D3(BJ)": 7.83}, "dipole_e_Å": 1.0}, {"state": "the surface with 2 HCOO on its Al atom and 2 F fewer", "formula": "Al₂₆C₂H₂O₄F₇₆", "other_starts_relaxed_by_dft_lie_higher_by_eV": [0.95, 1.01, 1.08, 1.23], "bonded_neighbours_Å": {"Al17": "F100 1.77, F37 1.79, F79 1.82, O107 1.80, O105 1.83"}, "bonds_that_tie_it_to_the_surface_Å": {"Al17": [1.77, 1.79, 1.82]}, "ligands'_bonds_to_metal_atoms_Å": ["HCOO: O103–Al14 1.86, O105–Al17 1.83", "HCOO: O107–Al17 1.80, O109–Al24 1.89"], "rise_from_its_starting_place_Å": -0.16, "bader_charges_e": {"Al17": 2.63, "O103": -1.35, "O105": -1.35, "O107": -1.36, "O109": -1.34, "sum over the ligands": -1.68}, "gap_eV": {"r²SCAN+rVV10": 5.63, "HSE06-D3(BJ)": 7.3}, "band_edges_from_the_vacuum_eV": {"r²SCAN+rVV10": {"highest_filled": -8.41, "lowest_empty": -2.78}, "HSE06-D3(BJ)": {"highest_filled": -9.58, "lowest_empty": -2.29}}, "dipole_e_Å": 1.38, "positions_Å": "Al14 8.90 19.79 13.24; Al17 8.72 16.53 14.85; Al24 10.08 14.66 12.50; F37 6.94 16.56 14.67; F79 10.42 17.15 14.69; F100 8.79 15.76 13.25; O103 9.12 19.73 15.09; C104 8.82 19.05 16.10; O105 8.53 17.83 16.12; H106 8.80 19.57 17.06; O107 9.22 15.06 15.76; C108 10.14 14.25 15.39; O109 10.62 14.16 14.24; H110 10.56 13.59 16.16"}, {"state": "HCOOH", "formula": "CH₂O₂", "bonded_neighbours_Å": {"H1": "O2 0.97"}, "bader_charges_e": {"H1": 0.59, "O4": -1.21}}, {"state": "HF", "formula": "HF", "bonded_neighbours_Å": {"H1": "F2 0.92"}, "bader_charges_e": {"H1": 0.72, "F2": -0.72}}, {"state": "the surface without its Al atom and 3 F", "formula": "Al₂₅F₇₅", "other_starts_relaxed_by_dft_lie_higher_by_eV": [0.28, 0.29, 0.43, 0.45, 0.72], "bonded_neighbours_Å": {"F36": "Al21 1.72, Al14 1.96", "F92": "Al14 1.66", "Al10": "F100 1.73, F44 1.73, F66 1.75, F70 1.76, F59 1.83", "Al14": "F92 1.66, F35 1.85, F45 1.86, F66 1.86, F89 1.87, F36 1.96", "Al21": "F26 1.71, F36 1.72, F37 1.75, F42 1.80, F75 1.82", "Al23": "F76 1.71, F97 1.73, F59 1.74, F96 1.76, F34 1.80", "F96": "Al23 1.76, Al16 1.88", "Al16": "F30 1.63, F87 1.76, F88 1.80, F81 1.87, F96 1.88"}, "gap_eV": {"r²SCAN+rVV10": 6.15, "HSE06-D3(BJ)": 7.52}, "dipole_e_Å": 0.1, "positions_Å": "Al10 11.56 5.80 13.32; Al14 8.76 7.96 13.40; Al16 12.35 1.02 14.53; Al21 5.82 6.28 13.56; Al23 10.15 2.70 12.50; F36 7.53 6.43 13.46; F92 8.89 7.92 15.05; F96 10.89 2.07 13.97"}, {"state": "AlF(HCOO)₂", "formula": "AlC₂H₂O₄F", "bonded_neighbours_Å": {"Al1": "F2 1.64, O9 1.88, O3 1.88, O5 1.95, O7 1.95, C8 2.23, C4 2.23"}, "bader_charges_e": {"Al1": 2.58, "F2": -0.88, "O3": -1.33, "O5": -1.31, "O7": -1.31, "O9": -1.33}, "homo_lumo_gap_eV": {"r²SCAN+rVV10": 6.32, "HSE06-D3(BJ)": 7.7}, "positions_Å": "Al1 8.32 9.30 9.37; F2 8.91 10.21 10.60; O3 9.09 9.45 7.66; C4 8.19 10.31 7.38; O5 7.34 10.56 8.27; H6 8.17 10.79 6.40; O7 8.97 7.50 9.76; C8 7.76 7.19 9.88; O9 6.90 8.11 9.69; H10 7.44 6.18 10.14"}, {"state": "AlF₃", "formula": "AlF₃", "bonded_neighbours_Å": {"Al1": "F4 1.63, F3 1.63, F2 1.63"}, "bader_charges_e": {"Al1": 2.6, "F4": -0.87}}]}, "run_times": ["r²SCAN+rVV10 relaxation in our DFT code, with the learned potential PET-MAD choosing the steps, 20 runs (100 to 110 atoms): 39 to 173 s each on 16 vCPUs (AMD EPYC, AMD EPYC 9755, Intel Xeon).", "r²SCAN+rVV10 single point in our DFT code, with a search for lower electronic states, 20 runs (100 to 110 atoms): 45 to 218 s each on 16 vCPUs (AMD EPYC, AMD EPYC 9755, Intel Xeon, Intel Xeon 6975P-C).", "search for low forms with the learned potential PET-MAD and D3(BJ), 5 runs (100 to 110 atoms): 1,237 to 3,286 s each on 16 vCPUs (AMD EPYC).", "search for low forms with the learned potential PET-MAD and D3(BJ), 4 runs (100 to 104 atoms): 1,318 to 2,254 s each on 32 vCPUs (AMD EPYC).", "rev-vdW-DF2 single point in our DFT code, with a search for lower electronic states, 5 runs (100 to 110 atoms): 31 to 101 s each on 16 vCPUs (AMD EPYC, AMD EPYC 9755, Intel Xeon).", "RPBE single point in our DFT code, with a search for lower electronic states, 5 runs (100 to 110 atoms): 21 to 107 s each on 16 vCPUs (AMD EPYC, AMD EPYC 9755, Intel Xeon).", "HSE06-D3(BJ) single point in our DFT code, with a search for lower electronic states, 2 runs (100 to 104 atoms): 11 s each on one H200.", "ωB97M-V single point in our DFT code, with a search for lower electronic states, 2 runs (100 to 104 atoms): 31 to 33 s each on one H200.", "HSE06-D3(BJ) single point in our DFT code, with a search for lower electronic states (107 atoms): 338 s on 16 vCPUs (AMD EPYC).", "ωB97M-V single point in our DFT code, with a search for lower electronic states (107 atoms): 1,058 s on 16 vCPUs (AMD EPYC).", "HSE06-D3(BJ) single point in our DFT code, with a search for lower electronic states, 2 runs (100 to 110 atoms): 17 s each on one H100.", "ωB97M-V single point in our DFT code, with a search for lower electronic states, 2 runs (100 to 110 atoms): 34 to 36 s each on one H100.", "search for a molecule's low forms with the learned potential OrbMol-v2, 4 runs (2 to 10 atoms): 11 to 23 s each on 8 vCPUs (AMD EPYC, Intel Xeon).", "r²SCAN+rVV10 relaxation of a molecule in our DFT code, with the learned potential OrbMol-v2 choosing the steps, 4 runs (2 to 10 atoms): 12 to 24 s each on 16 vCPUs (AMD EPYC).", "r²SCAN+rVV10 single point of a molecule in our DFT code, with a search for lower electronic states, 4 runs (2 to 10 atoms): 29 to 54 s each on 8 vCPUs (AMD EPYC, Intel Xeon).", "rev-vdW-DF2 single point of a molecule in our DFT code, with a search for lower electronic states, 4 runs (2 to 10 atoms): 18 to 31 s each on 8 vCPUs (AMD EPYC).", "RPBE single point of a molecule in our DFT code, with a search for lower electronic states, 4 runs (2 to 10 atoms): 9 to 16 s each on 8 vCPUs (AMD EPYC).", "HSE06-D3(BJ) single point of a molecule in our DFT code, with a search for lower electronic states, 3 runs (2 to 5 atoms): 19 to 28 s each on 8 vCPUs (AMD EPYC).", "ωB97M-V single point of a molecule in our DFT code, with a search for lower electronic states, 3 runs (2 to 5 atoms): 63 to 72 s each on 8 vCPUs (AMD EPYC).", "HSE06-D3(BJ) single point of a molecule in our DFT code, with a search for lower electronic states (10 atoms): 9 s on one H200.", "ωB97M-V single point of a molecule in our DFT code, with a search for lower electronic states (10 atoms): 16 s on one H200."]}